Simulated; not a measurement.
{"formula": "Sr2Ca2Au", "space_group": "C2/m", "property": "electric field gradients and quadrupole couplings", "method": {"name": "r²SCAN", "program": "dft", "known_error": "In our tests on 74 crystals, 83 quadrupole couplings of various elements lay typically 10% from the measured ones, and within 25% four times in five, though small ones can be far off."}, "notes": ["The gradients are for atoms at rest. Vzz is the tensor's principal value of largest size. A coupling is the size of eQVzz/h, for the isotope's tabulated quadrupole moment Q (Stone, IAEA, INDC(NDS)-0833, 2021). A site's number counts its element's sites in the structure's order. The gradients are calculated with harder PAW data than usual, which can change the gradients at elements other than Au by about a tenth.", "Spin–orbit coupling is left out, which can move the gradients at and beside Au. In our tests it moved some heavy elements' by next to nothing, and Bi's in Bi₂Se₃ by over half."], "caution": "Some of these results are doubtful; see the notes after them.", "values": {"sites": {"Sr": {"Vzz_1e21_V_per_m2": -3.82, "asymmetry": 0.52, "isotope": "87Sr", "quadrupole_coupling_size_MHz": 28.2, "highest_NQR_line_MHz": 4.59}, "Ca1": {"Vzz_1e21_V_per_m2": 1.91, "asymmetry": 0.77, "isotope": "43Ca", "quadrupole_coupling_size_MHz": 1.88, "highest_NQR_line_MHz": 0.378}, "Ca2": {"Vzz_1e21_V_per_m2": 1.8, "asymmetry": 0.86, "isotope": "43Ca", "quadrupole_coupling_size_MHz": 1.78, "highest_NQR_line_MHz": 0.35}}}, "structure": {"cell": {"a": 8.372, "b": 13.716, "c": 8.135, "beta": 117.69}, "sites": [["Sr", "8j", 0.0307, 0.2208, 0.7596], ["Ca", "4i", 0.2544, 0, 0.1195], ["Ca", "4i", 0.2667, 0, 0.6322], ["Au", "4g", 0, 0.3884, 0]], "relaxed_in": "r²SCAN", "starting_structure": "a calculated one from the Alexandria database"}, "ground_state": {"method": "r²SCAN", "program": "dft", "energy_above_hull_meV_per_atom": 72, "magnetic_order": "none"}, "notes_on_the_results": {"notes": ["By Löwdin's projections, Au's d orbitals hold 9.68 electrons, and dxy + dx²−y² − (dxz + dyz)/2 − dz² is +0.02, with z along the axis of Vzz. These counts move charge from anions to cations, so they compare only between sites with like neighbours, and to about 0.03 electron. A positive imbalance makes Vzz more positive, but uneven p orbitals, which aren't counted, often outweigh it.", "At Sr, Ca1 and Ca2, a coarser mesh of k-points may change the gradient by up to a quarter, or by 0.04 × 10²¹ V/m² where it is small.", "Where the asymmetry is near 1, Vzz's sign and axis say little."]}, "run_times": {"this_property": ["r²SCAN single point with electric field gradients, 2 runs (10 atoms, 800 eV cutoff): 75 s (8×8×8 k-mesh) and 2.8 min (10×10×10 k-mesh) on 16 vCPUs (AMD EPYC).", "r²SCAN single point (10 atoms, 6×6×6 k-mesh): 14 s on 16 vCPUs (AMD EPYC).", "Together these used 69 vCPU-minutes."]}}